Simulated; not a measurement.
{"series": "Core levels after adsorption of H2S and the thiols, RSH, on bare α-Al₂O₃(0001)", "what_changes": "the group R", "about": "These values are gathered from the members' own records, and the series may have further members that aren't given here. A pair of members is compared in the methods that have both. The methods disagree on it if two put it in opposite orders, each by more than any stated margin, and it's otherwise too close to tell if one is within that margin. Signs are counted likewise. A percentage is null where the mean size is within the margin. Agreement between methods doesn't show that they're right.", "quantities": [{"quantity": "S 2p3/2 binding energy from the clean face's vacuum level, in eV", "methods_and_checks": ["Plane-wave PAW DFT in VASP 6.6.1, as the difference of total energies with and without a core hole, corrected on a surface for the hole's periodic images. Each functional takes the same structure, which r²SCAN+rVV10 in our DFT code relaxed, mostly from a learned potential's proposal. Each element's binding energies are tied to one measured line, so the functionals' agreement on their size shows little, and it's their changes between members that test them. The runs have a frozen core, and on our test molecules r²SCAN's 2p shifts of Al, Si, P and S were on average 6 to 7% larger than all-electron PySCF's, by up to 0.6 eV, and some metals' were off by as large a share or more. A small shift whose initial- and final-state parts nearly cancel can be off by a larger one. A member with unlike atoms of an element gives the sort that its note names. Unless the quantity names an element, that atom can be of another element from one member to the next, as the one that binds comes first. Outside metals each face has its own zero, its vacuum level, so a change of binding energy between faces includes that of their potentials, and spectra wouldn't show it as it stands. Members can differ in their site and coverage, and their own records have the known errors."], "members": [{"member": "H2S", "note": "2p3/2 of S in H2S, bonded to 2 H, and to Al of the surface; its sort is unchecked against measurements", "r²SCAN": 170.0, "HSE06": 170.06, "PBEsol": 169.91}, {"member": "MeSH", "note": "2p3/2 of S in MeSH, bonded to H and C, and to Al of the surface; its sort is unchecked against measurements", "r²SCAN": 170.16, "HSE06": 170.2, "PBEsol": 170.13}, {"member": "EtSH", "note": "2p3/2 of S in EtSH, bonded to H and C, and to Al of the surface; its sort is unchecked against measurements", "r²SCAN": 169.89, "HSE06": 169.93, "PBEsol": 169.87}], "agreement": {"margin": 0.1, "all methods": {"on_each_member's_sign": {"agree": 3, "disagree": 0}, "on_each_pair's_order": {"agree": 2, "disagree": 0, "too_close_to_tell": 1}}, "HSE06 against r²SCAN": {"on_each_member's_sign": {"agree": 3, "disagree": 0}, "on_each_pair's_order": {"agree": 3, "disagree": 0}, "mean_difference": 0.0467, "mean_absolute_difference_as_percent_of_the_mean_size": 0.0, "mean_absolute_difference_in_changes_between_members_as_percent_of_their_mean_size": 7.4}, "PBEsol against r²SCAN": {"on_each_member's_sign": {"agree": 3, "disagree": 0}, "on_each_pair's_order": {"agree": 2, "disagree": 0, "too_close_to_tell": 1}, "mean_difference": -0.0467, "mean_absolute_difference_as_percent_of_the_mean_size": 0.0, "mean_absolute_difference_in_changes_between_members_as_percent_of_their_mean_size": 25.9}}}, {"quantity": "shift of the named atom's line from the free molecule's, in eV", "methods_and_checks": ["Plane-wave PAW DFT in VASP 6.6.1, as the difference of total energies with and without a core hole, corrected on a surface for the hole's periodic images. Each functional takes the same structure, which r²SCAN+rVV10 in our DFT code relaxed, mostly from a learned potential's proposal. Each element's binding energies are tied to one measured line, so the functionals' agreement on their size shows little, and it's their changes between members that test them. The runs have a frozen core, and on our test molecules r²SCAN's 2p shifts of Al, Si, P and S were on average 6 to 7% larger than all-electron PySCF's, by up to 0.6 eV, and some metals' were off by as large a share or more. A small shift whose initial- and final-state parts nearly cancel can be off by a larger one. A member with unlike atoms of an element gives the sort that its note names. Unless the quantity names an element, that atom can be of another element from one member to the next, as the one that binds comes first. Outside metals each face has its own zero, its vacuum level, so a change of binding energy between faces includes that of their potentials, and spectra wouldn't show it as it stands. Members can differ in their site and coverage, and their own records have the known errors."], "members": [{"member": "H2S", "note": "2p3/2 of S in H2S, bonded to 2 H, and to Al of the surface; counted from free H2S's S bonded to 2 H; its sort is unchecked against measurements", "r²SCAN": -0.2, "HSE06": -0.14, "PBEsol": -0.29}, {"member": "MeSH", "note": "2p3/2 of S in MeSH, bonded to H and C, and to Al of the surface; counted from free MeSH's S bonded to H and C; its sort is unchecked against measurements", "r²SCAN": 0.7, "HSE06": 0.73, "PBEsol": 0.62}, {"member": "EtSH", "note": "2p3/2 of S in EtSH, bonded to H and C, and to Al of the surface; counted from free EtSH's S bonded to H and C; its sort is unchecked against measurements", "r²SCAN": 0.72, "HSE06": 0.73, "PBEsol": 0.66}], "agreement": {"margin": 0.1, "all methods": {"on_each_member's_sign": {"agree": 3, "disagree": 0}, "on_each_pair's_order": {"agree": 2, "disagree": 0, "too_close_to_tell": 1}}, "HSE06 against r²SCAN": {"on_each_member's_sign": {"agree": 3, "disagree": 0}, "on_each_pair's_order": {"agree": 2, "disagree": 0, "too_close_to_tell": 1}, "mean_difference": 0.0333, "mean_absolute_difference_as_percent_of_the_mean_size": 6.2, "mean_absolute_difference_in_changes_between_members_as_percent_of_their_mean_size": 5.4}, "PBEsol against r²SCAN": {"on_each_member's_sign": {"agree": 3, "disagree": 0}, "on_each_pair's_order": {"agree": 2, "disagree": 0, "too_close_to_tell": 1}, "mean_difference": -0.0767, "mean_absolute_difference_as_percent_of_the_mean_size": 14.2, "mean_absolute_difference_in_changes_between_members_as_percent_of_their_mean_size": 3.3}}}, {"quantity": "shift from the substrate's own line, of a surface atom that the species has changed, in eV", "methods_and_checks": ["Plane-wave PAW DFT in VASP 6.6.1, as the difference of total energies with and without a core hole, corrected on a surface for the hole's periodic images. Each functional takes the same structure, which r²SCAN+rVV10 in our DFT code relaxed, mostly from a learned potential's proposal. Each element's binding energies are tied to one measured line, so the functionals' agreement on their size shows little, and it's their changes between members that test them. The runs have a frozen core, and on our test molecules r²SCAN's 2p shifts of Al, Si, P and S were on average 6 to 7% larger than all-electron PySCF's, by up to 0.6 eV, and some metals' were off by as large a share or more. A small shift whose initial- and final-state parts nearly cancel can be off by a larger one. A member with unlike atoms of an element gives the sort that its note names. Unless the quantity names an element, that atom can be of another element from one member to the next, as the one that binds comes first. Outside metals each face has its own zero, its vacuum level, so a change of binding energy between faces includes that of their potentials, and spectra wouldn't show it as it stands. Members can differ in their site and coverage, and their own records have the known errors."], "members": [{"member": "H2S", "note": "2p3/2 of surface Al bonded to 3 O, and to S of the species; its sort is unchecked against measurements", "r²SCAN": -0.1, "HSE06": -0.03, "PBEsol": 0.0}, {"member": "MeSH", "note": "2p3/2 of surface Al bonded to 3 O, and to S of the species; its sort is unchecked against measurements", "r²SCAN": -0.28, "HSE06": -0.21, "PBEsol": -0.17}, {"member": "EtSH", "note": "2p3/2 of surface Al bonded to 3 O, and to S of the species; its sort is unchecked against measurements", "r²SCAN": -0.28, "HSE06": -0.21, "PBEsol": -0.16}], "agreement": {"margin": 0.1, "all methods": {"on_each_member's_sign": {"agree": 2, "disagree": 0, "too_close_to_tell": 1}, "on_each_pair's_order": {"agree": 2, "disagree": 0, "too_close_to_tell": 1}}, "HSE06 against r²SCAN": {"on_each_member's_sign": {"agree": 2, "disagree": 0, "too_close_to_tell": 1}, "on_each_pair's_order": {"agree": 2, "disagree": 0, "too_close_to_tell": 1}, "mean_difference": 0.07, "mean_absolute_difference_as_percent_of_the_mean_size": 31.8, "mean_absolute_difference_in_changes_between_members_as_percent_of_their_mean_size": 0.0}, "PBEsol against r²SCAN": {"on_each_member's_sign": {"agree": 2, "disagree": 0, "too_close_to_tell": 1}, "on_each_pair's_order": {"agree": 2, "disagree": 0, "too_close_to_tell": 1}, "mean_difference": 0.11, "mean_absolute_difference_as_percent_of_the_mean_size": 50.0, "mean_absolute_difference_in_changes_between_members_as_percent_of_their_mean_size": 11.1}}}, {"quantity": "C 1s binding energy from the clean face's vacuum level, in eV", "methods_and_checks": ["Plane-wave PAW DFT in VASP 6.6.1, as the difference of total energies with and without a core hole, corrected on a surface for the hole's periodic images. Each functional takes the same structure, which r²SCAN+rVV10 in our DFT code relaxed, mostly from a learned potential's proposal. Each element's binding energies are tied to one measured line, so the functionals' agreement on their size shows little, and it's their changes between members that test them. The runs have a frozen core, and on our test molecules r²SCAN's 2p shifts of Al, Si, P and S were on average 6 to 7% larger than all-electron PySCF's, by up to 0.6 eV, and some metals' were off by as large a share or more. A small shift whose initial- and final-state parts nearly cancel can be off by a larger one. A member with unlike atoms of an element gives the sort that its note names. Unless the quantity names an element, that atom can be of another element from one member to the next, as the one that binds comes first. Outside metals each face has its own zero, its vacuum level, so a change of binding energy between faces includes that of their potentials, and spectra wouldn't show it as it stands. Members can differ in their site and coverage, and their own records have the known errors."], "members": [{"member": "MeSH", "note": "1s of C in MeSH, bonded to 3 H and S; its sort is unchecked against measurements", "r²SCAN": 291.37, "HSE06": 291.4, "PBEsol": 291.3}, {"member": "EtSH", "note": "1s of C in EtSH, bonded to 2 H, C and S; its sort is unchecked against measurements", "r²SCAN": 291.3, "HSE06": 291.34, "PBEsol": 291.29}], "agreement": {"margin": 0.1, "all methods": {"on_each_member's_sign": {"agree": 2, "disagree": 0}, "on_each_pair's_order": {"agree": 0, "disagree": 0, "too_close_to_tell": 1}}, "HSE06 against r²SCAN": {"on_each_member's_sign": {"agree": 2, "disagree": 0}, "on_each_pair's_order": {"agree": 0, "disagree": 0, "too_close_to_tell": 1}, "mean_difference": 0.035, "mean_absolute_difference_as_percent_of_the_mean_size": 0.0, "mean_absolute_difference_in_changes_between_members_as_percent_of_their_mean_size": null}, "PBEsol against r²SCAN": {"on_each_member's_sign": {"agree": 2, "disagree": 0}, "on_each_pair's_order": {"agree": 0, "disagree": 0, "too_close_to_tell": 1}, "mean_difference": -0.04, "mean_absolute_difference_as_percent_of_the_mean_size": 0.0, "mean_absolute_difference_in_changes_between_members_as_percent_of_their_mean_size": null}}}]}